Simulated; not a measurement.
{"formula": "ScAl3", "space_group": "Pm-3m", "property": "the elastic constants, and the bulk, shear and Young's moduli, in a hybrid", "method": {"name": "small strains in a hybrid, starting from the crystal as relaxed in B3LYP", "program": "dft", "run_in": "B3LYP", "as_run": ["The DFT code strained the relaxed crystal in B3LYP. Its stresses are corrected for a coarse k-mesh by runs of r²SCAN. r²SCAN has next to no gap there, so that correction is rough. With unscreened exchange a metal's shear constants may be further off."], "in_general": "The crystal is strained slightly along each independent direction, in the hybrid that relaxed it and its own magnetic order. Each cell's atoms are relaxed on a coarse k-mesh, and r²SCAN's change of stress on a fine one corrects for that, except in a magnetic or correlated insulator, or where a strain nearly closes r²SCAN's gap. The moduli are Hill's means at 0 K. The DFT code relaxes the crystal and each strained cell's atoms, and gives the stresses. Our own scripts combine them and fit the constants."}, "caution": "Some of these results are doubtful; see the notes after them.", "values": {"bulk_modulus_in_GPa": 84, "shear_modulus_in_GPa": 68, "Young's_modulus_in_GPa": 160}, "structure": {"cell": {"a": 4.118}, "sites": [["Sc", "1a", 0, 0, 0], ["Al", "3c", 0, 0.5, 0.5]], "relaxed_in": "B3LYP", "starting_structure": "a calculated one from the Materials Project"}, "notes_on_the_results": {"notes": ["The DFT code strained the relaxed crystal in B3LYP. Its stresses are corrected for a coarse k-mesh by runs of r²SCAN. r²SCAN has next to no gap there, so that correction is rough. With unscreened exchange a metal's shear constants may be further off.", "Elastic constants in GPa (atoms relaxed under strains of about 2%): C₁₁ = 185, C₁₂ = 34.3, C₄₄ = 62.9.", "A polycrystal, by Hill's mean: bulk modulus 84.5 GPa, shear modulus 67.5 GPa, Young's modulus 160 GPa, Poisson's ratio 0.18.", "With 686 k-points on the coarse mesh in place of 500, the bulk and shear moduli are 84.7 and 66.3 GPa, and single strains' stiffnesses move by up to 4%.", "Held at the hybrid's lattice and not its own, and with its atoms relaxed, r²SCAN gives a bulk modulus of 85.5 GPa and a shear modulus of 74.1 GPa."], "on_the_method": {"caveats": ["With 686 k-points on the coarse mesh in place of 500, the bulk and shear moduli are 84.7 and 66.3 GPa, and single strains' stiffnesses move by up to 4%."]}}, "run_times": {"this_calculation": ["r²SCAN relaxation in a fixed cell for the elastic constants, 3 runs (4 atoms, 18×18×18 k-mesh, 1 step): 5 to 6 s each on 16 vCPUs, summing to 17 s.", "B3LYP relaxation in a fixed cell for the elastic constants, 2 runs (4 atoms, 500 k-points, 1 step): 20 to 24 s each on 16 vCPUs (AMD EPYC).", "r²SCAN single point for the elastic constants, 4 runs (4 atoms): from 2 s to 3 s (both of those: 686 k-points) on 4 vCPUs, summing to 11 s.", "r²SCAN single point for the elastic constants, 2 runs (4 atoms, 18×18×18 k-mesh): 3 to 5 s each on 16 vCPUs (AMD EPYC).", "B3LYP single point for the elastic constants, 2 runs (4 atoms, 686 k-points): 34 to 48 s each on 16 vCPUs (AMD EPYC).", "Together these used 41 vCPU-minutes."]}}